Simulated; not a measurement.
{"formula": "AuGa2", "space_group": "Fm-3m", "property": "pair of antisites", "of": {"defect": "Au and Ga on each other's sites", "charge": 0}, "method": {"name": "r²SCAN supercell, relaxed in a fixed cell", "program": "dft", "known_error": "It wasn't checked against measurement; in our tests larger cells changed it by up to 0.52 eV, and may change it by more where the two atoms aren't neighbours or leave their sites."}, "notes": ["Two nearby atoms of unlike elements, from among Au and Ga, were exchanged in a supercell of 48 atoms that repeats every 10.6 Å, and all atoms were relaxed in the fixed cell.", "The values leave out spin–orbit coupling."], "values": {"energy_to_exchange_two_nearby_atoms_eV": 0.88}, "structure": {"cell": {"a": 6.099}, "sites": [["Au", "4a", 0, 0, 0], ["Ga", "8c", 0.25, 0.25, 0.25]], "relaxed_in": "r²SCAN", "starting_structure": "a measured one from the Crystallography Open Database"}, "ground_state": {"method": "r²SCAN", "program": "dft", "energy_above_hull_meV_per_atom": 0, "magnetic_order": "none"}, "notes_on_the_results": {"notes": ["The pair is Au–Ga (2.64 Å), whose exchange takes 0.88 eV.", "The mean distance to the atoms that were nearest to each site goes from 2.64 to 2.65 Å with Ga on Au's site (7 Ga and 1 Au) and from 2.64 to 2.78 Å with Au on Ga's site (1 Ga and 3 Au, which end at 2.58 to 2.84 Å).", "The final run's finer k-points lowered the swap's energy by 0.23 eV, which is included. A learned potential (PET-OMat) gave DFT its first guess, and found no other low minimum by pushing the atoms around this pair, leaving aside any in which it goes back."]}, "run_times": {"this_property": ["The learned potential PET-OMat, relaxations of a supercell with an antisite pair (48 atoms, 1 defect position): 20 s on 16 vCPUs (Intel Xeon).", "r²SCAN relaxation in a fixed cell, 2 runs (48 atoms, 3×3×3 k-mesh, 4 steps): 30 to 36 s each on 16 vCPUs (AMD EPYC).", "r²SCAN single point, 2 runs (3 atoms): 5 s (432 k-points) and 7 s (3,456 k-points) on 4 vCPUs (AMD EPYC).", "r²SCAN single point (48 atoms, 6×6×6 k-mesh): 96 s on 16 vCPUs (AMD EPYC).", "Together these used 49 vCPU-minutes.", "Its runs, timed or not, include those on the perfect crystal."]}}